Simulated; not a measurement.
{"formula": "C19H17BrO2", "space_group": "P2_1", "property": "orbital make-up of the electronic states", "method": {"name": "r²SCAN+rVV10, with Löwdin's projections of the states", "program": "our DFT code", "known_error": "In our tests on 61 crystals, our DFT code and VASP agreed within 0.05 eV on a centre and 1 point on a share nine times in ten, but another choice of orbitals often changes a share by 10 to 60% of itself, and typically moves a centre by 0.1 eV, or by 0.3 for an early metal's d and 0.7 for a metal's p."}, "notes": ["Our DFT code projects the states on free atoms' orbitals, made orthogonal by Löwdin's method, and our own script averages over energy, so counts and shares are approximate.", "A shell's centre is the mean energy of the middle 80% of its filled states, over all its element's atoms, and its marks are the means around their 10% and 90% points. Its count includes its share of the bonds, so a formally empty shell has one too.", "What a shell has below the lowest energy that is counted, as in the 2s bands of N, O and F, is left out, so its count can be short.", "Energies are from the valence-band top, and states are counted down to −12 eV. A shell may have gaps between its marks, so its centre is a mean and needn't be a level. Weight in a distant band can pull a mark far out, and the centre too.", "The shares of the highest filled and the lowest empty state are means over any states that are degenerate with them. Those within 0.3 eV can differ, since a flatter band nearby can outweigh that state.", "The rest of the states lies in shells that aren't named, such as most elements' outer s, or in no orbital, as between the atoms.", "These states are calculated without spin–orbit coupling, which would split Br 4p.", "The remaining notes are on the crystal's structure and ground state.", "In a crystal of molecules, the gap in r²SCAN+rVV10 was typically 35 to 45% narrower than by G₀W₀ in our tests."], "values": {"filled_shells": {"C 2p": {"electrons_per_atom": 2.8, "centre_eV": -4.35, "lower_mark_eV": -9.0, "upper_mark_eV": -0.8}, "H 1s": {"electrons_per_atom": 0.7, "centre_eV": -4.95, "lower_mark_eV": -9.6, "upper_mark_eV": -2.1}, "O 2p": {"electrons_per_atom": 4.5, "centre_eV": -3.57, "lower_mark_eV": -8.0, "upper_mark_eV": -0.7}, "Br 4p": {"electrons_per_atom": 5.0, "centre_eV": -2.06, "lower_mark_eV": -5.2, "upper_mark_eV": -0.5}}, "shares_within_0.3_eV_of_the_valence_band_top_percent": {"C 2p": 78, "Br 4p": 14, "O 2p": 6, "H 1s": 1, "the rest": 1}, "shares_within_0.3_eV_of_the_conduction_band_bottom_percent": {"C 2p": 81, "O 2p": 12, "H 1s": 2, "the rest": 4}, "shares_of_the_highest_filled_state_percent": {"C 2p": 87, "O 2p": 8, "Br 4p": 3, "H 1s": 1, "the rest": 1}, "shares_of_the_lowest_empty_state_percent": {"C 2p": 82, "O 2p": 11, "H 1s": 2, "the rest": 5}}, "structure": {"cell": {"a": 5.626, "b": 8.278, "c": 16.476, "beta": 95.88}, "sites": [["C", "2a", 0.0385, 0, 0.1446], ["C", "2a", 0.0302, 0.9722, 0.4345], ["C", "2a", 0.06, 0.3622, 0.2403], ["C", "2a", 0.0268, 0.7373, 0.7135], ["C", "2a", 0.0827, 0.0724, 0.0715], ["C", "2a", 0.0507, 0.0119, 0.7642], ["C", "2a", 0.0959, 0.0826, 0.2917], ["C", "2a", 0.0814, 0.5594, 0.9974], ["C", "2a", 0.1199, 0.9732, 0.3528], ["C", "2a", 0.1932, 0.3659, 0.5659], ["C", "2a", 0.2129, 0.0176, 0.22], ["C", "2a", 0.1734, 0.4142, 0.8513], ["C", "2a", 0.2501, 0.8337, 0.325], ["C", "2a", 0.2326, 0.7649, 0.674], ["C", "2a", 0.2531, 0.0384, 0.7242], ["C", "2a", 0.3086, 0.3783, 0.4867], ["C", "2a", 0.289, 0.4714, 0.992], ["C", "2a", 0.3378, 0.3981, 0.9196], ["C", "2a", 0.3446, 0.9144, 0.6796], ["H", "2a", 0.0098, 0.595, 0.5468], ["H", "2a", 0.0236, 0.608, 0.2015], ["H", "2a", 0.0461, 0.6162, 0.0541], ["H", "2a", 0.1452, 0.2407, 0.5781], ["H", "2a", 0.1693, 0.9246, 0.4795], ["H", "2a", 0.1796, 0.3525, 0.4341], ["H", "2a", 0.2463, 0.1401, 0.0678], ["H", "2a", 0.2189, 0.3439, 0.2095], ["H", "2a", 0.2127, 0.3605, 0.7942], ["H", "2a", 0.3211, 0.4018, 0.6172], ["H", "2a", 0.3655, 0.0914, 0.2061], ["H", "2a", 0.3071, 0.6682, 0.6402], ["H", "2a", 0.3763, 0.5001, 0.478], ["H", "2a", 0.3445, 0.1537, 0.7277], ["H", "2a", 0.4568, 0.2931, 0.4865], ["H", "2a", 0.5043, 0.9362, 0.6499], ["H", "2a", 0.5014, 0.3306, 0.9163], ["O", "2a", 0.306, 0.8619, 0.2468], ["O", "2a", 0.3077, 0.7101, 0.3604], ["Br", "2a", 0.4857, 0.9523, 0.9142]], "relaxed_in": "r²SCAN+rVV10", "starting_structure": "a measured one from the Crystallography Open Database"}, "ground_state": {"method": "r²SCAN+rVV10", "program": "our DFT code", "energy_above_hull_meV_per_atom": 176, "magnetic_order": "none"}, "notes_on_the_results": {"notes": ["The remaining notes are on the crystal's structure and ground state.", "Its volume ends 8% smaller than in the measured structure from which it began. The calculation leaves out thermal and zero-point expansion."]}, "run_times": {"this_property": ["Our DFT code, r²SCAN+rVV10 single point with density of states (78 atoms, 45 k-points, 280-point k-mesh for the density of states): 7.8 min on 16 vCPUs (Intel Xeon)."]}}